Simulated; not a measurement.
{"formula": "Ca3Pd6PtB2", "space_group": "R-3m", "property": "plasma frequency and Fermi velocity", "method": {"name": "r²SCAN", "program": "The DFT code and BoltzTraP2 26.3.1", "known_error": "In our tests on 28 metals, its plasma frequencies missed the measured ones by 13% in the median and were mostly too high, most of all in the magnets Fe and FeSn, at 1.7 and 2.6 times the measured."}, "notes": ["BoltzTraP2 interpolated the bands from 826 irreducible k-points. The sums over the Fermi surface are at 300 K, without spin–orbit coupling. The plasma frequency is Drude's, unscreened. All electrons are taken to have one mean free path λ, which isn't calculated. Correlations that make electrons heavier are left out."], "structure": {"cell": {"a": 5.489, "c": 22.764}, "sites": [["Ca", "3a", 0, 0, 0], ["Ca", "6c", 0, 0, 0.1454], ["Pd", "18h", 0.1653, 0.8347, 0.3977], ["Pt", "3b", 0, 0, 0.5], ["B", "6c", 0, 0, 0.3314]], "relaxed_in": "r²SCAN", "starting_structure": "a calculated one from the Open Quantum Materials Database"}, "values": {"plasma_frequency_eV": 2.69, "rms_fermi_velocity_1e5_m_per_s": 4.92, "resistivity_times_mean_free_path_1e-16_ohm_m2": 36.2, "lowest_plasma_frequency_eV": 2.2, "highest_plasma_frequency_eV": 3.48, "resistivity_times_mean_free_path_along_best_axis_1e-16_ohm_m2": 24.0, "resistivity_times_mean_free_path_along_worst_axis_1e-16_ohm_m2": 48.4}, "ground_state": {"method": "r²SCAN", "program": "dft", "energy_above_hull_meV_per_atom": 28, "magnetic_order": "none"}, "notes_on_the_results": {"notes": ["The plasma frequency is 2.20 eV in the ab plane and 3.48 along c, with a root mean square of 2.69. On their own k-mesh, these sums have 0.19 states per eV and atom at the Fermi level.", "The resistivity times λ is 48.4 × 10⁻¹⁶ Ω m² in the ab plane and 24.0 along c, with a harmonic mean of 36.2."]}, "run_times": {"this_property": ["r²SCAN single point with band energies (12 atoms, 245 k-points, bands at 48 k-points): 28 s on 4 vCPUs (Intel Xeon).", "r²SCAN single point with band energies, 6 runs (12 atoms, 245 k-points): from 10 s (bands at 132 k-points) to 33 s (bands at 320 k-points) on 16 vCPUs (AMD EPYC), summing to 2.2 min.", "BoltzTraP2, band interpolation and Boltzmann transport, 4 runs (12 atoms, 4 bands): from 3 s (48 irreducible k-points) to 6 s (826 irreducible k-points) on 4 vCPUs (AMD EPYC), summing to 16 s.", "Together these used 39 vCPU-minutes."]}}